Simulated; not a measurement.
{"material": "Zn₀.₂₅Mg₀.₇₅S₀.₇₅Se₀.₂₅/Ge on GaAs(110)", "family": "junctions between semiconductors of different families", "design": {"substrate": "GaAs", "face": "110", "first": "Zn0.25Mg0.75S0.75Se0.25", "second": "Ge"}, "junction": "Zn₀.₂₅Mg₀.₇₅S₀.₇₅Se₀.₂₅/Ge on GaAs(110)", "substrate": "GaAs", "face": "110", "method": "VASP. Each layer is strained to the substrate's lattice and relaxed in r²SCAN+rVV10. Its band edges are HSE06's, plus the shift that spin–orbit coupling gives the valence edge in r²SCAN. A superlattice of the two, relaxed in r²SCAN, lines them up. An alloy's conduction edge is the centre of its lowest unfolded valley. Its valence edge comes from the centre of its cell's three top levels, split again by the standard three-band formula, with its parents' calculated splitting under this strain and the cell's own strength of spin–orbit coupling.", "check_against_measurements": {"summary": "Against 14 measured junctions between families, the barrier for holes missed by 0.38 eV on average and by up to 0.75. Ten have germanium or its tin alloy as one side, six of them from one laboratory, and all ten steps came out too large in size. Only two join a III–V to a II–VI, and both came out about 0.2 eV too small. The other two, with silicon and copper chloride, came out 0.6 eV too small, and silicon-rich layers were left out of these rules after that was seen. Ten were measured on (001), where the offset depends on the interface's make-up, and all were calculated on (110). Barriers for electrons missed by 0.34 on average, their changes were no better than predicting none, and the gaps weren't scored.", "properties": {"barrier for holes": {"bar": "missed, with values 0.38 eV off on average against a bar of 0.34, though its error in a change is 0.17 where predicting no change has 0.49", "least_change_taken_as_resolved": "0.65 eV"}}, "failed": {"barrier for electrons": "an error in a change of 0.34 eV, against a bar of 0.17 and 0.33 for predicting no change"}}, "limits": "The atoms are at rest and the interfaces abrupt. Each layer is taken as coherent and uniform, whether or not it could be grown so. This method's gaps are mostly too small, by up to about 0.3 eV in cubic III–V compounds, 0.5 in cubic II–VI ones and 0.9 in ZnO, so it can close a narrow gap that is really open. Real interfaces between families mix and dope each other, which is left out. Against the centre of the top levels in cells of 256 atoms, in r²SCAN without spin–orbit coupling, an alloy's valence edge was mostly within 0.04 eV, but up to 0.12 too low in alloys of very unlike anions, whose highest, partly localised level lay up to 0.18 above it. The small cell also mixes the valleys, so the conduction edge can lie 0.3 eV above the cell's lowest level, and is then uncertain by about 0.1.", "definition": "A barrier is the step in energy that a carrier meets in passing from the first layer into the second, as the mean of the superlattice's two interfaces. For electrons it is the second layer's conduction edge less the first's, and for holes the first layer's valence edge less the second's.", "barriers_eV": {"HSE06": {"electrons": -0.307, "holes": -2.652}, "HSE06 with spin–orbit coupling": {"electrons": -0.307, "holes": -2.677}}, "alignment_as_calculated": "of type I, with both carriers in the second layer, though its smaller barrier is near enough to zero for the method's error to change the type", "first_layer": {"material": "Zn0.25Mg0.75S0.75Se0.25", "cell": "one special quasirandom structure of 32 atoms", "unstrained_a_by_Vegards_law_A": 5.649, "mean_strain_in_plane_percent": 0.04, "strain_along_growth_axis_percent": -0.07, "mean_tensile_stress_in_plane_GPa": 0.0, "mean_bond_lengths_A": {"Mg–S": 2.446, "Mg–Se": 2.536, "Zn–S": 2.363, "Zn–Se": 2.447}, "band_gap_eV": {"HSE06": 3.765, "HSE06 with spin–orbit coupling": 3.695}, "HSE06_valleys_above_conduction_edge_eV": {"Γ": [0.0], "X": [0.63, 0.62, 0.62], "Δ": [0.81, 0.81, 0.8], "L": [1.61, 1.61, 1.55, 1.51]}, "splitting_of_top_two_valence_bands_from_its_parents_under_this_strain_eV": 0.002, "small_cells_own_highest_level_above_the_valence_edge_eV": 0.07, "structure_before_relaxing": {"cell_A": [[7.992, 0.0, 0.0], [0.0, 11.302, 0.0], [0.0, 0.0, 7.987]], "symbols": ["Mg", "Se", "Mg", "Se", "Mg", "S", "Mg", "S", "Mg", "Se", "Mg", "S", "Zn", "S", "Mg", "S", "Mg", "S", "Mg", "Se", "Mg", "S", "Mg", "S", "Zn", "S", "Zn", "S", "Mg", "S", "Zn", "S"], "positions_A": [[0.0, 0.0, 0.998], [0.0, 1.413, 2.995], [1.998, 2.826, 2.995], [1.998, 4.238, 0.998], [0.0, 0.0, 4.992], [0.0, 1.413, 6.989], [1.998, 2.826, 6.989], [1.998, 4.238, 4.992], [0.0, 5.651, 0.998], [0.0, 7.064, 2.995], [1.998, 8.476, 2.995], [1.998, 9.889, 0.998], [0.0, 5.651, 4.992], [0.0, 7.064, 6.989], [1.998, 8.476, 6.989], [1.998, 9.889, 4.992], [3.996, 0.0, 0.998], [3.996, 1.413, 2.995], [5.994, 2.826, 2.995], [5.994, 4.238, 0.998], [3.996, 0.0, 4.992], [3.996, 1.413, 6.989], [5.994, 2.826, 6.989], [5.994, 4.238, 4.992], [3.996, 5.651, 0.998], [3.996, 7.064, 2.995], [5.994, 8.476, 2.995], [5.994, 9.889, 0.998], [3.996, 5.651, 4.992], [3.996, 7.064, 6.989], [5.994, 8.476, 6.989], [5.994, 9.889, 4.992]]}, "structure_after_relaxing": {"cell_A": [[7.992, 0.0, 0.0], [0.0, 11.302, 0.0], [0.0, 0.0, 7.983]], "symbols": ["Mg", "Se", "Mg", "Se", "Mg", "S", "Mg", "S", "Mg", "Se", "Mg", "S", "Zn", "S", "Mg", "S", "Mg", "S", "Mg", "Se", "Mg", "S", "Mg", "S", "Zn", "S", "Zn", "S", "Mg", "S", "Zn", "S"], "positions_A": [[-0.03, -0.102, 0.932], [-0.006, 1.368, 3.005], [2.055, 2.857, 3.078], [2.086, 4.322, 0.993], [-0.014, -0.135, 5.046], [-0.004, 1.373, 6.969], [2.002, 2.801, 6.93], [1.96, 4.347, 5.025], [-0.005, 5.737, 0.916], [-0.052, 7.095, 3.061], [2.056, 8.507, 2.968], [2.007, 9.868, 0.956], [-0.027, 5.651, 5.046], [-0.064, 7.113, 6.899], [1.999, 8.449, 6.958], [2.031, 9.857, 4.99], [4.003, -0.023, 0.984], [4.0, 1.373, 3.019], [5.937, 2.854, 3.078], [5.931, 4.285, 0.99], [4.019, -0.056, 4.999], [4.001, 1.383, 6.96], [5.993, 2.79, 6.931], [6.03, 4.308, 5.026], [4.033, 5.814, 0.998], [4.053, 7.103, 2.962], [5.939, 8.498, 2.999], [5.966, 9.769, 0.98], [4.024, 5.72, 5.005], [4.045, 7.105, 7.028], [5.97, 8.436, 6.985], [5.964, 9.762, 5.012]]}}, "second_layer": {"material": "Ge", "cell": "four atoms", "unstrained_a_by_Vegards_law_A": 5.65, "mean_strain_in_plane_percent": 0.02, "strain_along_growth_axis_percent": 0.04, "mean_tensile_stress_in_plane_GPa": -0.0, "mean_bond_lengths_A": {"Ge–Ge": 2.447}, "band_gap_eV": {"HSE06": 0.806, "HSE06 with spin–orbit coupling": 0.711}, "HSE06_valleys_above_conduction_edge_eV": {"L": [0.0, 0.0, -0.0, -0.0], "Γ": [0.08], "Δ": [0.24, 0.24, 0.24], "X": [0.44, 0.44, 0.44]}, "r2SCAN_splitting_of_top_two_valence_bands_eV": 0.002, "structure_before_relaxing": {"cell_A": [[3.996, 0.0, 0.0], [0.0, 5.651, 0.0], [0.0, 0.0, 3.995]], "symbols": ["Ge", "Ge", "Ge", "Ge"], "positions_A": [[0.0, 0.0, 0.999], [0.0, 1.413, 2.996], [1.998, 2.826, 2.996], [1.998, 4.238, 0.999]]}, "structure_after_relaxing": {"cell_A": [[3.996, 0.0, 0.0], [0.0, 5.651, 0.0], [0.0, 0.0, 3.997]], "symbols": ["Ge", "Ge", "Ge", "Ge"], "positions_A": [[0.0, 0.0, 0.999], [-0.0, 1.413, 2.998], [1.998, 2.826, 2.998], [1.998, 4.238, 0.999]]}}, "superlattice_before_relaxing": {"cell_A": [[7.992, 0.0, 0.0], [0.0, 11.302, 0.0], [0.0, 0.0, 31.953]], "symbols": ["Mg", "Se", "Mg", "Se", "Mg", "S", "Mg", "S", "Mg", "Se", "Mg", "S", "Zn", "S", "Mg", "S", "Mg", "S", "Mg", "Se", "Mg", "S", "Mg", "S", "Zn", "S", "Zn", "S", "Mg", "S", "Zn", "S", "Mg", "Se", "Mg", "Se", "Mg", "S", "Mg", "S", "Mg", "Se", "Mg", "S", "Zn", "S", "Mg", "S", "Mg", "S", "Mg", "Se", "Mg", "S", "Mg", "S", "Zn", "S", "Zn", "S", "Mg", "S", "Zn", "S", "Ge", "Ge", "Ge", "Ge", "Ge", "Ge", "Ge", "Ge", "Ge", "Ge", "Ge", "Ge", "Ge", "Ge", "Ge", "Ge", "Ge", "Ge", "Ge", "Ge", "Ge", "Ge", "Ge", "Ge", "Ge", "Ge", "Ge", "Ge", "Ge", "Ge", "Ge", "Ge", "Ge", "Ge", "Ge", "Ge", "Ge", "Ge", "Ge", "Ge", "Ge", "Ge", "Ge", "Ge", "Ge", "Ge", "Ge", "Ge", "Ge", "Ge", "Ge", "Ge", "Ge", "Ge", "Ge", "Ge", "Ge", "Ge", "Ge", "Ge", "Ge", "Ge", "Ge", "Ge"], "positions_A": [[7.961, 11.2, 0.932], [7.986, 1.368, 3.005], [2.055, 2.857, 3.078], [2.086, 4.322, 0.993], [7.978, 11.167, 5.046], [7.988, 1.373, 6.969], [2.002, 2.801, 6.93], [1.96, 4.347, 5.025], [7.987, 5.737, 0.916], [7.94, 7.095, 3.061], [2.056, 8.507, 2.968], [2.007, 9.868, 0.956], [7.965, 5.651, 5.046], [7.927, 7.113, 6.899], [1.999, 8.449, 6.958], [2.031, 9.857, 4.99], [4.003, 11.279, 0.984], [4.0, 1.373, 3.019], [5.937, 2.854, 3.078], [5.931, 4.285, 0.99], [4.019, 11.246, 4.999], [4.001, 1.383, 6.96], [5.993, 2.79, 6.931], [6.03, 4.308, 5.026], [4.033, 5.814, 0.998], [4.053, 7.103, 2.962], [5.939, 8.498, 2.999], [5.966, 9.769, 0.98], [4.024, 5.72, 5.005], [4.045, 7.105, 7.028], [5.97, 8.436, 6.985], [5.964, 9.762, 5.012], [7.961, 11.2, 8.915], [7.986, 1.368, 10.988], [2.055, 2.857, 11.061], [2.086, 4.322, 8.976], [7.978, 11.167, 13.029], [7.988, 1.373, 14.952], [2.002, 2.801, 14.913], [1.96, 4.347, 13.008], [7.987, 5.737, 8.899], [7.94, 7.095, 11.044], [2.056, 8.507, 10.951], [2.007, 9.868, 8.939], [7.965, 5.651, 13.029], [7.927, 7.113, 14.882], [1.999, 8.449, 14.941], [2.031, 9.857, 12.972], [4.003, 11.279, 8.967], [4.0, 1.373, 11.002], [5.937, 2.854, 11.061], [5.931, 4.285, 8.973], [4.019, 11.246, 12.982], [4.001, 1.383, 14.943], [5.993, 2.79, 14.914], [6.03, 4.308, 13.009], [4.033, 5.814, 8.981], [4.053, 7.103, 10.945], [5.939, 8.498, 10.982], [5.966, 9.769, 8.963], [4.024, 5.72, 12.988], [4.045, 7.105, 15.011], [5.97, 8.436, 14.968], [5.964, 9.762, 12.995], [0.0, 0.0, 16.965], [0.0, 1.413, 18.964], [1.998, 2.826, 18.964], [1.998, 4.238, 16.965], [0.0, 0.0, 20.962], [0.0, 1.413, 22.96], [1.998, 2.826, 22.96], [1.998, 4.238, 20.962], [0.0, 0.0, 24.959], [0.0, 1.413, 26.957], [1.998, 2.826, 26.957], [1.998, 4.238, 24.959], [0.0, 0.0, 28.956], [0.0, 1.413, 30.954], [1.998, 2.826, 30.954], [1.998, 4.238, 28.956], [0.0, 5.651, 16.965], [0.0, 7.064, 18.964], [1.998, 8.477, 18.964], [1.998, 9.889, 16.965], [0.0, 5.651, 20.962], [0.0, 7.064, 22.96], [1.998, 8.477, 22.96], [1.998, 9.889, 20.962], [0.0, 5.651, 24.959], [0.0, 7.064, 26.957], [1.998, 8.477, 26.957], [1.998, 9.889, 24.959], [0.0, 5.651, 28.956], [0.0, 7.064, 30.954], [1.998, 8.477, 30.954], [1.998, 9.889, 28.956], [3.996, 0.0, 16.965], [3.996, 1.413, 18.964], [5.994, 2.826, 18.964], [5.994, 4.238, 16.965], [3.996, 0.0, 20.962], [3.996, 1.413, 22.96], [5.994, 2.826, 22.96], [5.994, 4.238, 20.962], [3.996, 0.0, 24.959], [3.996, 1.413, 26.957], [5.994, 2.826, 26.957], [5.994, 4.238, 24.959], [3.996, 0.0, 28.956], [3.996, 1.413, 30.954], [5.994, 2.826, 30.954], [5.994, 4.238, 28.956], [3.996, 5.651, 16.965], [3.996, 7.064, 18.964], [5.994, 8.477, 18.964], [5.994, 9.889, 16.965], [3.996, 5.651, 20.962], [3.996, 7.064, 22.96], [5.994, 8.477, 22.96], [5.994, 9.889, 20.962], [3.996, 5.651, 24.959], [3.996, 7.064, 26.957], [5.994, 8.477, 26.957], [5.994, 9.889, 24.959], [3.996, 5.651, 28.956], [3.996, 7.064, 30.954], [5.994, 8.477, 30.954], [5.994, 9.889, 28.956]]}, "superlattice_after_relaxing": {"cell_A": [[7.992, 0.0, 0.0], [0.0, 11.302, 0.0], [0.0, 0.0, 31.953]], "symbols": ["Mg", "Se", "Mg", "Se", "Mg", "S", "Mg", "S", "Mg", "Se", "Mg", "S", "Zn", "S", "Mg", "S", "Mg", "S", "Mg", "Se", "Mg", "S", "Mg", "S", "Zn", "S", "Zn", "S", "Mg", "S", "Zn", "S", "Mg", "Se", "Mg", "Se", "Mg", "S", "Mg", "S", "Mg", "Se", "Mg", "S", "Zn", "S", "Mg", "S", "Mg", "S", "Mg", "Se", "Mg", "S", "Mg", "S", "Zn", "S", "Zn", "S", "Mg", "S", "Zn", "S", "Ge", "Ge", "Ge", "Ge", "Ge", "Ge", "Ge", "Ge", "Ge", "Ge", "Ge", "Ge", "Ge", "Ge", "Ge", "Ge", "Ge", "Ge", "Ge", "Ge", "Ge", "Ge", "Ge", "Ge", "Ge", "Ge", "Ge", "Ge", "Ge", "Ge", "Ge", "Ge", "Ge", "Ge", "Ge", "Ge", "Ge", "Ge", "Ge", "Ge", "Ge", "Ge", "Ge", "Ge", "Ge", "Ge", "Ge", "Ge", "Ge", "Ge", "Ge", "Ge", "Ge", "Ge", "Ge", "Ge", "Ge", "Ge", "Ge", "Ge", "Ge", "Ge", "Ge", "Ge"], "positions_A": [[7.968, 11.066, 0.998], [7.987, 1.163, 3.108], [2.049, 2.636, 3.095], [2.097, 4.137, 1.011], [7.97, 10.94, 5.117], [7.984, 1.15, 7.023], [1.991, 2.573, 6.937], [1.954, 4.121, 5.036], [7.985, 5.552, 1.028], [7.941, 6.887, 3.163], [2.064, 8.279, 2.992], [2.021, 9.709, 0.978], [7.961, 5.425, 5.119], [7.925, 6.893, 6.96], [2.001, 8.221, 6.982], [2.02, 9.634, 5.008], [4.014, 11.161, 1.078], [3.993, 1.179, 3.139], [5.935, 2.627, 3.069], [5.898, 4.125, 0.987], [4.003, 11.02, 5.078], [3.993, 1.167, 7.017], [5.991, 2.555, 6.927], [6.03, 4.076, 5.023], [4.012, 5.74, 0.974], [4.043, 6.874, 3.051], [5.922, 8.254, 3.064], [5.964, 9.641, 1.093], [4.019, 5.471, 5.06], [4.046, 6.886, 7.05], [5.97, 8.223, 6.997], [5.954, 9.556, 5.044], [7.97, 10.988, 8.97], [7.99, 1.151, 11.044], [2.049, 2.65, 11.027], [2.06, 4.114, 8.958], [7.968, 10.915, 13.063], [7.991, 1.203, 14.957], [1.984, 2.675, 14.89], [1.968, 4.151, 12.944], [7.956, 5.527, 8.962], [7.942, 6.892, 11.092], [2.065, 8.289, 10.939], [2.013, 9.658, 8.944], [7.96, 5.415, 13.059], [7.906, 6.883, 14.937], [1.985, 8.241, 14.922], [2.027, 9.636, 12.94], [4.011, 11.062, 9.014], [3.989, 1.161, 11.039], [5.935, 2.621, 11.032], [5.92, 4.056, 8.961], [4.01, 11.015, 13.004], [3.994, 1.237, 14.943], [6.005, 2.659, 14.926], [6.027, 4.087, 12.957], [4.023, 5.583, 8.99], [4.052, 6.881, 10.944], [5.933, 8.283, 10.947], [5.973, 9.566, 8.957], [4.034, 5.495, 12.979], [4.075, 6.942, 14.987], [6.001, 8.376, 14.988], [5.954, 9.557, 12.919], [0.002, 0.067, 17.057], [-0.006, 1.668, 18.926], [2.001, 3.08, 18.931], [1.995, 4.359, 16.85], [0.004, 0.236, 20.922], [0.002, 1.648, 22.924], [2.002, 3.059, 22.955], [2.001, 4.455, 20.952], [0.004, 0.232, 24.919], [0.005, 1.644, 26.911], [1.999, 3.063, 26.946], [2.003, 4.478, 24.948], [0.006, 0.264, 28.923], [-0.004, 1.506, 31.021], [2.013, 2.881, 30.798], [1.995, 4.489, 28.947], [-0.013, 5.744, 17.043], [0.005, 7.322, 18.924], [2.0, 8.739, 18.968], [1.989, 9.964, 16.862], [0.005, 5.876, 20.912], [0.005, 7.299, 22.912], [2.002, 8.712, 22.961], [2.0, 10.125, 20.97], [0.005, 5.889, 24.911], [0.007, 7.292, 26.91], [2.001, 8.706, 26.956], [2.004, 10.125, 24.958], [0.005, 5.919, 28.925], [0.009, 7.194, 31.008], [2.006, 8.577, 30.82], [2.006, 10.155, 28.938], [3.993, 0.055, 17.03], [4.001, 1.656, 18.912], [5.99, 3.081, 18.964], [5.993, 4.337, 16.884], [3.996, 0.235, 20.917], [4.001, 1.649, 22.918], [5.998, 3.062, 22.96], [5.995, 4.468, 20.967], [4.002, 0.237, 24.916], [4.002, 1.655, 26.907], [6.003, 3.064, 26.944], [5.999, 4.478, 24.95], [4.001, 0.257, 28.904], [4.006, 1.485, 31.0], [5.985, 2.887, 30.776], [6.005, 4.496, 28.935], [4.005, 5.742, 17.058], [3.991, 7.318, 18.937], [5.993, 8.72, 18.955], [6.003, 9.952, 16.845], [3.995, 5.876, 20.926], [3.998, 7.298, 22.924], [5.997, 8.711, 22.951], [5.996, 10.128, 20.953], [4.001, 5.89, 24.927], [4.0, 7.295, 26.931], [6.001, 8.703, 26.969], [5.998, 10.121, 24.959], [3.999, 5.891, 28.93], [3.997, 7.176, 31.006], [5.994, 8.573, 30.863], [5.997, 10.153, 28.962]]}, "run_times": ["r²SCAN+rVV10 relaxation of a strained layer in VASP, 2 runs (4 to 32 atoms): 121 to 3,665 s each on 16 vCPUs (AMD EPYC).", "r²SCAN and HSE06 levels of a strained layer in VASP, 2 runs (4 to 32 atoms): 413 to 1,630 s each on 16 vCPUs (AMD EPYC).", "r²SCAN levels of a strained layer, without and with spin–orbit coupling, in VASP, 2 runs (4 to 32 atoms): 45 to 384 s each on 16 vCPUs (AMD EPYC).", "r²SCAN relaxation of the superlattice in VASP (128 atoms): 4,688 s on 60 vCPUs (AMD EPYC)."]}